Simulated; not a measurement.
{"formula": "Y7AuS5", "space_group": "Cmcm", "property": "Bader charges", "method": {"name": "r²SCAN, with Bader's analysis of the density", "program": "our DFT code", "known_error": "In our tests on over 100 crystals, our DFT code's and VASP's mean charges of an element differed by 0.01 e in the median, and by about 0.3 e at most, in perchlorates, where our DFT code's match a calculation with all the electrons."}, "notes": ["Sites are numbered by element in the order of the structure's list, and are given only where an element's atoms differ by 0.05 e or more.", "A Bader charge is not an oxidation state: in a salt it's usually smaller, and in an alloy it also counts how the atoms share the space.", "Our own script averages the atoms' charges, and gives any maximum of the density on a bond between two like atoms of a non-metal or metalloid to those atoms.", "Electrons between the atoms, as in an electride, count as an atom's unless the density has a maximum there.", "The values leave out spin–orbit coupling."], "values": {"mean_charges_e": {"Y": 1.61, "Au": -2.67, "S": -1.73}, "charges_of_unlike_sites_e": {"Y1": 1.52, "Y2": 1.69, "Y3": 1.45, "Y4": 1.74, "S1": -1.67, "S2": -1.73, "S3": -1.75}, "mean_basin_volumes_Å3": {"Y": 17.0, "Au": 41.3, "S": 27.0}}, "structure": {"cell": {"a": 3.898, "b": 12.886, "c": 23.543}, "sites": [["Y", "4c", 0, 0.4698, 0.25], ["Y", "8f", 0, 0.0904, 0.6096], ["Y", "8f", 0, 0.1861, 0.176], ["Y", "8f", 0, 0.3629, 0.5364], ["Au", "4c", 0, 0.7973, 0.25], ["S", "4a", 0, 0, 0], ["S", "8f", 0, 0.2748, 0.0704], ["S", "8f", 0, 0.4526, 0.6406]], "relaxed_in": "r²SCAN", "starting_structure": "a calculated one from the Alexandria database"}, "ground_state": {"method": "r²SCAN", "program": "our DFT code", "energy_above_hull_meV_per_atom": 2, "magnetic_order": "none"}, "run_times": {"this_property": ["Our DFT code, r²SCAN single point with Bader charges (26 atoms, 216 k-points): 33 s on 16 vCPUs (AMD EPYC)."]}}